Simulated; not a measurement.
{"material": "amorphous SiO₂/largely crystalline HfO₂ with an oxide layer of 50% Dy and 50% Li", "family": "dipole layers between amorphous silica and largely crystalline hafnia", "design": {"dopant": "Li", "codopant": "Dy", "share": 50}, "added_cations_1e14_per_cm2": {"Dy": 3.63, "Li": 3.63}, "method": "Learned potentials made this structure. NEP89 quenched the two films, and PET-MAD relaxed them, and then, with every mass set to 25 u, melted the middle of the stack at 5000 K, held it at 3200 K for 4.5 ps, cooled it to 1400 K in 9 ps and then to 100 K, and relaxed it. r²SCAN in our DFT code at 500 eV (PAW, Γ point, dipole correction) then relaxed it for up to 12 steps, towards 0.12 eV/Å. Atoms tagged 0 stayed where the potentials put them, and those tagged 2 moved as one body. The undoped stacks' and crystalline oxides' values were calculated beforehand in our DFT code, with the same PAW files. A threshold shift is the vacuum step of a blank, which is the same stack with a layer of HfO₂, less this stack's. The learned potential is poor for open 4f shells, so it melted Y in place of Dy, and only the DFT relaxation tells the two apart. There Dy is trivalent, with its 4f electrons held in the core, so their levels are left out of the gap.", "check_against_measurements": "This method missed its check: for six elements, differences between mean shifts were 0.32 V off, where 0.25 was allowed and predicting no change gives 0.44. That supports a large change's direction, and not its size. The other quantities are unchecked. Measured with Dy alone, in other stacks: about −0.25 V from a 1 nm cap, of which an unknown share reached the interface (Van Elshocht et al., Journal of Vacuum Science and Technology B 27, 209, 2009). No measured shift was compared for Li.", "limits": "There is no silicon channel, gate metal or fixed charge, and the layer was put at the interface by hand. The potentials have no explicit long-range electrostatics. PET-MAD's energies favour large dipoles more than r²SCAN's do, so it probably exaggerates differences between layers. The slab's free faces can set its gap. The melt's height is fixed by an assumed volume for each oxide, which the added thickness mostly repeats.", "note": "This is one small glass. Its step scatters from glass to glass by 0.6 to 1.2 V, depending on the layer, so only the mean of many is a prediction. A state's shares are as our DFT code divides it among the atoms, and another division would give other shares.", "caution": "Some of these results are doubtful; see the notes after them.", "zero_of_the_shifts": "The blank only adds HfO₂ to HfO₂, which should shift nothing, yet its vacuum step lies 0.26 ± 0.05 V from that of the stack with no layer, for an unknown cause. So the zero of these shifts is unsure by about that much, and those from the blank were mostly more negative than the measured ones.", "threshold_shift_of_all_cells_V": {"mean": -0.614, "standard_error": 0.071, "cells": 128, "mean_from_the_stack_with_no_layer": -0.349}, "r2SCAN": {"vacuum_step_hafnia_less_silica_eV": -0.063, "slab_gap_eV": 3.97, "highest_filled_state_shares": {"O": 0.95, "Si": 0.0, "Hf": 0.05, "Li": 0.0, "Dy": 0.0}, "lowest_empty_state_shares": {"O": 0.4, "Si": 0.01, "Hf": 0.53, "Li": 0.0, "Dy": 0.05}, "threshold_shift_V": -1.486, "largest_force_left_eV_per_angstrom": 0.12, "dopants": {"Dy": {"effective_coordination_number": 5.51, "oxygen_bond_angstrom": 2.292, "share_of_its_oxygens_on_Si": 0.52, "share_of_its_oxygens_on_Hf": 0.62}, "Li": {"effective_coordination_number": 3.43, "oxygen_bond_angstrom": 1.994, "share_of_its_oxygens_on_Si": 0.71, "share_of_its_oxygens_on_Hf": 0.36}}, "Si_O_Si_bridges": 41, "oxygens_on_one_Si": 14, "O_O_bonds": 0}, "structure_from_the_learned_potentials": {"cell_angstrom": [10.5, 10.5, 28.0], "elements": "O O Si O O O O O O O Si O O O Si Si O O Si Si O O Si Si O O Si O Si Si O Si Si Si Si Si O Si Si O Si O Si O O O O O Si O O O O O O Si O O O O O O O Si O O Si O O O O O Hf O O Hf O O O O O Hf Hf Hf O Hf O O O O Hf O O O Hf O O Hf Hf O O O O O O O Hf O O O Hf Hf Hf O O O O O O O O Hf O O O Hf Hf Hf O Hf O Hf O O Hf O O O O Hf Hf Hf O O O O Li Li O Dy Dy O Dy Li Li O Dy O O O", "tags": "0101110100101101000010010111110001110000000001010000111101111101111110002112122122111122222122111122112112122111211221212211211212222112112212211111111111111111", "positions_angstrom": [[8.918, 8.432, 8.219], [2.769, 0.088, 12.014], [9.775, 1.052, 6.986], [7.8, 0.922, 10.689], [9.114, 8.645, 11.108], [5.243, 0.42, 10.768], [4.837, 8.443, 7.817], [9.975, 4.533, 13.736], [6.283, 1.078, 8.433], [0.777, 1.049, 6.398], [7.325, 3.896, 15.682], [5.702, 6.305, 5.389], [0.475, 0.277, 10.829], [4.801, 6.721, 9.816], [7.134, 6.383, 6.261], [1.271, 9.898, 11.978], [3.78, 4.45, 5.134], [2.109, 9.531, 5.274], [1.842, 8.138, 6.115], [5.511, 2.351, 7.788], [5.841, 3.304, 16.035], [2.535, 3.349, 7.088], [4.111, 5.93, 5.785], [8.004, 5.004, 10.077], [6.579, 3.515, 7.565], [1.433, 8.308, 11.716], [0.533, 1.434, 9.717], [4.148, 5.19, 11.846], [5.648, 8.085, 12.965], [8.335, 8.235, 9.755], [4.159, 5.885, 7.409], [8.142, 3.76, 7.287], [2.794, 3.078, 8.657], [1.136, 4.187, 10.705], [2.93, 4.815, 12.876], [8.698, 3.748, 13.067], [8.94, 2.442, 6.686], [2.239, 0.499, 5.972], [9.228, 8.556, 6.629], [8.087, 7.658, 5.859], [5.133, 6.892, 8.252], [8.111, 5.044, 6.262], [3.501, 2.99, 5.823], [4.367, 2.756, 8.856], [4.866, 2.257, 6.313], [0.135, 2.889, 10.386], [2.849, 6.98, 5.466], [8.238, 6.584, 9.915], [3.508, 9.333, 8.147], [3.264, 0.193, 7.253], [6.653, 6.576, 7.804], [2.259, 8.384, 7.684], [6.943, 9.159, 9.672], [0.497, 5.647, 10.74], [1.941, 3.789, 12.057], [3.994, 9.985, 11.135], [0.204, 7.961, 6.172], [2.238, 4.306, 9.501], [6.395, 4.784, 10.329], [6.204, 6.791, 12.118], [4.499, 8.692, 11.954], [0.301, 10.103, 13.261], [8.663, 4.085, 8.798], [6.613, 0.274, 9.853], [3.327, 9.526, 9.719], [9.776, 7.564, 14.475], [5.39, 5.84, 11.068], [1.998, 1.722, 9.117], [8.926, 2.182, 12.827], [9.102, 10.183, 6.377], [2.8, 1.732, 5.041], [9.939, 0.973, 8.606], [10.374, 8.062, 22.532], [1.62, 7.906, 19.086], [8.758, 0.071, 19.25], [6.873, 2.814, 22.535], [1.647, 5.13, 19.214], [1.626, 4.108, 22.907], [3.374, 1.339, 21.145], [3.38, 7.5, 17.178], [10.372, 9.314, 20.949], [3.374, 2.813, 22.533], [3.78, 8.834, 15.657], [8.912, 1.412, 17.636], [2.118, 2.121, 15.736], [10.313, 9.038, 18.773], [8.624, 1.669, 22.959], [3.374, 6.59, 21.147], [6.875, 6.589, 21.147], [8.622, 9.358, 22.907], [8.624, 5.477, 21.434], [7.195, 0.411, 17.19], [10.374, 6.592, 21.143], [1.622, 1.667, 22.957], [1.933, 1.093, 17.609], [7.593, 5.295, 16.46], [5.07, 10.411, 19.316], [10.05, 4.148, 18.85], [3.374, 8.063, 22.534], [5.123, 1.667, 22.958], [1.526, 0.106, 19.316], [7.419, 4.064, 14.032], [10.373, 1.34, 21.146], [3.492, 2.404, 18.001], [3.057, 4.79, 16.942], [5.124, 6.917, 22.959], [3.831, 3.253, 15.905], [6.873, 9.313, 20.95], [10.373, 4.064, 20.952], [8.613, 2.852, 16.044], [6.845, 9.477, 18.728], [0.046, 9.181, 15.214], [6.875, 8.062, 22.534], [0.216, 7.879, 16.959], [8.476, 8.124, 18.71], [5.119, 4.108, 22.908], [8.62, 4.109, 22.909], [2.05, 6.093, 13.302], [6.874, 1.34, 21.147], [3.184, 10.046, 17.271], [8.626, 6.917, 22.959], [5.124, 0.227, 21.434], [5.412, 7.938, 19.005], [8.608, 2.819, 18.895], [3.373, 4.063, 20.949], [3.485, 4.181, 18.883], [6.868, 9.781, 15.49], [1.622, 0.228, 21.432], [5.102, 5.184, 19.203], [5.123, 5.478, 21.435], [5.123, 9.357, 22.907], [8.622, 0.228, 21.434], [6.873, 4.062, 20.951], [3.516, 4.035, 14.152], [3.647, 8.882, 18.925], [1.622, 9.358, 22.905], [0.137, 5.132, 16.989], [8.711, 5.489, 19.306], [3.374, 9.312, 20.95], [10.374, 2.813, 22.535], [1.64, 6.56, 17.573], [1.623, 5.478, 21.435], [1.622, 6.917, 22.959], [0.014, 10.449, 17.108], [4.736, 7.683, 14.244], [2.046, 8.872, 14.796], [1.557, 7.22, 10.135], [9.313, 6.428, 16.063], [6.836, 9.118, 13.367], [8.664, 10.43, 12.541], [6.906, 6.337, 18.313], [5.011, 10.341, 15.214], [0.304, 3.484, 15.572], [2.818, 7.797, 13.134], [8.765, 2.465, 10.89], [6.607, 8.38, 16.803], [0.003, 6.67, 12.65], [8.576, 4.412, 11.512], [0.357, 2.506, 17.691], [8.771, 10.229, 14.891]]}, "structure_after_r2SCAN": {"cell_angstrom": [10.5, 10.5, 28.0], "elements": "O O Si O O O O O O O Si O O O Si Si O O Si Si O O Si Si O O Si O Si Si O Si Si Si Si Si O Si Si O Si O Si O O O O O Si O O O O O O Si O O O O O O O Si O O Si O O O O O Hf O O Hf O O O O O Hf Hf Hf O Hf O O O O Hf O O O Hf O O Hf Hf O O O O O O O Hf O O O Hf Hf Hf O O O O O O O O Hf O O O Hf Hf Hf O Hf O Hf O O Hf O O O O Hf Hf Hf O O O O Li Li O Dy Dy O Dy Li Li O Dy O O O", "tags": "0101110100101101000010010111110001110000000001010000111101111101111110002112122122111122222122111122112112122111211221212211211212222112112212211111111111111111", "positions_angstrom": [[8.918, 8.432, 8.219], [2.823, 0.177, 11.966], [9.775, 1.052, 6.986], [7.846, 0.961, 10.643], [9.174, 8.64, 11.086], [5.282, 0.461, 10.758], [4.837, 8.443, 7.817], [10.014, 4.668, 13.614], [6.283, 1.078, 8.433], [0.777, 1.049, 6.398], [7.407, 4.066, 15.544], [5.702, 6.305, 5.389], [0.477, 0.339, 10.816], [4.813, 6.756, 9.807], [7.134, 6.383, 6.261], [1.334, 9.985, 11.936], [3.78, 4.45, 5.134], [2.109, 9.531, 5.274], [1.842, 8.138, 6.115], [5.511, 2.351, 7.788], [5.938, 3.447, 15.908], [2.535, 3.349, 7.088], [4.111, 5.93, 5.785], [8.003, 5.036, 10.04], [6.579, 3.515, 7.565], [1.466, 8.402, 11.643], [0.528, 1.482, 9.696], [4.148, 5.205, 11.754], [5.715, 8.127, 12.907], [8.352, 8.253, 9.755], [4.159, 5.885, 7.409], [8.142, 3.76, 7.287], [2.794, 3.078, 8.657], [1.111, 4.256, 10.632], [2.914, 4.886, 12.773], [8.752, 3.834, 12.991], [8.94, 2.442, 6.686], [2.239, 0.499, 5.972], [9.228, 8.556, 6.629], [8.087, 7.658, 5.859], [5.133, 6.892, 8.252], [8.111, 5.044, 6.262], [3.501, 2.99, 5.823], [4.367, 2.756, 8.856], [4.866, 2.257, 6.313], [0.124, 2.949, 10.313], [2.849, 6.98, 5.466], [8.228, 6.614, 9.889], [3.508, 9.333, 8.147], [3.264, 0.193, 7.253], [6.653, 6.576, 7.804], [2.259, 8.384, 7.684], [6.972, 9.183, 9.686], [0.484, 5.721, 10.624], [1.904, 3.854, 11.989], [4.037, 10.026, 11.112], [0.204, 7.961, 6.172], [2.24, 4.332, 9.454], [6.401, 4.802, 10.286], [6.233, 6.813, 12.069], [4.533, 8.729, 11.923], [0.388, 10.24, 13.216], [8.663, 4.085, 8.798], [6.643, 0.299, 9.851], [3.349, 9.556, 9.708], [9.825, 7.705, 14.355], [5.411, 5.86, 11.036], [2.001, 1.726, 9.106], [8.976, 2.266, 12.763], [9.102, 10.183, 6.377], [2.8, 1.732, 5.041], [9.939, 0.973, 8.606], [10.49, 8.28, 22.338], [1.73, 8.09, 18.922], [8.874, 0.28, 19.062], [6.99, 3.032, 22.34], [1.774, 5.322, 19.031], [1.743, 4.325, 22.712], [3.49, 1.557, 20.95], [3.502, 7.644, 17.044], [10.488, 9.531, 20.754], [3.49, 3.03, 22.338], [3.852, 8.959, 15.515], [9.018, 1.599, 17.451], [2.22, 2.234, 15.566], [10.415, 9.222, 18.614], [8.74, 1.886, 22.764], [3.49, 6.808, 20.952], [6.991, 6.807, 20.952], [8.739, 9.575, 22.712], [8.74, 5.694, 21.239], [7.296, 0.586, 17.008], [10.491, 6.809, 20.948], [1.739, 1.884, 22.762], [2.028, 1.258, 17.426], [7.668, 5.479, 16.288], [5.172, 10.614, 19.108], [10.153, 4.336, 18.665], [3.49, 8.281, 22.339], [5.24, 1.884, 22.764], [1.628, 0.299, 19.136], [7.449, 4.2, 13.892], [10.49, 1.558, 20.952], [3.586, 2.567, 17.836], [3.152, 4.936, 16.761], [5.241, 7.134, 22.764], [3.934, 3.367, 15.774], [6.989, 9.53, 20.756], [10.489, 4.282, 20.758], [8.72, 3.046, 15.864], [6.948, 9.68, 18.567], [0.125, 9.302, 15.12], [6.992, 8.28, 22.339], [0.293, 8.031, 16.831], [8.578, 8.328, 18.554], [5.236, 4.325, 22.713], [8.737, 4.327, 22.714], [2.047, 6.179, 13.165], [6.99, 1.558, 20.952], [3.267, 10.2, 17.09], [8.742, 7.134, 22.764], [5.24, 0.444, 21.239], [5.524, 8.136, 18.86], [8.708, 3.018, 18.692], [3.49, 4.281, 20.754], [3.608, 4.357, 18.703], [6.94, 9.931, 15.354], [1.739, 0.445, 21.237], [5.206, 5.385, 19.002], [5.24, 5.695, 21.24], [5.239, 9.575, 22.712], [8.739, 0.446, 21.239], [6.99, 4.28, 20.756], [3.514, 4.134, 14.045], [3.76, 9.065, 18.76], [1.738, 9.575, 22.71], [0.254, 5.302, 16.804], [8.839, 5.694, 19.102], [3.49, 9.529, 20.755], [10.49, 3.031, 22.34], [1.754, 6.732, 17.422], [1.739, 5.695, 21.24], [1.739, 7.134, 22.764], [0.12, 10.615, 16.926], [4.83, 7.722, 14.195], [2.122, 8.921, 14.649], [1.524, 7.318, 10.04], [9.396, 6.556, 15.91], [6.914, 9.167, 13.247], [8.761, 10.498, 12.477], [7.005, 6.537, 18.147], [5.079, 10.454, 15.018], [0.443, 3.65, 15.413], [2.856, 7.851, 13.046], [8.746, 2.534, 10.842], [6.689, 8.54, 16.658], [-0.012, 6.791, 12.534], [8.61, 4.459, 11.438], [0.453, 2.676, 17.509], [8.846, 10.344, 14.762]]}, "notes_on_the_results": {"known_limit": "Where our DFT code holds a lanthanide's 4f shell in the core, it uses pslibrary's PAW files with an added f projector. That projector was set by agreement with VASP, so a repeat in VASP isn't wholly independent. "}, "run_times": ["melt and quench of 2 cells with the learned potential PET-MAD, 64 runs (160 atoms): 2,082 to 7,195 s each on 4 vCPUs (AMD EPYC, Intel Xeon).", "r²SCAN relaxation in our DFT code, 128 runs (160 atoms): 103 to 866 s each on 16 vCPUs (AMD EPYC, Intel Xeon).", "HSE06 single point in our DFT code, 4 runs (160 atoms): 633 to 886 s each on 16 vCPUs (AMD EPYC, Intel Xeon)."]}